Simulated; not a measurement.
{"formula": "CaNi2F6", "space_group": "P-31m", "property": "effective masses", "method": {"name": "r²SCAN+U without spin–orbit coupling or phonons, as the bare bands' conductivity masses, averaged over each edge's carriers at 300 K", "program": "The DFT code and BoltzTraP2 26.3.1"}, "notes": ["A carrier's mass is the harmonic mean over directions.", "The distance to the next band is the least at one k-point, among the states within 0.1 eV of the edge.", "A density-of-states mass is that of one band with both spins which would hold as many carriers.", "The moments are held in their order, which a real crystal may have lost at 300 K. Another order, even of nearly the same energy, can halve or double a heavy mass.", "These masses can depend strongly on the U, and with the same U two codes differed by a quarter in one of our tests. Real carriers in such a crystal may hop as small polarons, which are left out.", "Coordinates of k are in the reciprocal axes of the conventional cell.", "The remaining notes are on the crystal's structure and ground state.", "In our tests on five chlorides and bromides, the gap in r²SCAN with a U was up to 1.5 eV too narrow. We have tested no fluoride, whose gap may be several eV too narrow.", "r²SCAN+U can choose the wrong magnetic order, or give one to a crystal that really has none."], "caution": "Some of these results are doubtful; see the notes after them.", "values": {"electron_mass_mₑ": 8.8, "electron_masses_by_direction_mₑ": {"in the ab plane": 10, "along c": 7.0}, "electron_density_of_states_mass_mₑ": 9.5, "effective_density_of_conduction_states_at_300_K_per_cm3": 7.3e+20, "conduction_bottom_at": "near k = (0.33, 0.33, 0.34)", "distance_to_the_next_conduction_band_of_its_spin_eV": 0.02, "distance_to_the_conduction_bottom_of_the_other_spin_eV": 0.55, "hole_mass_mₑ": 23, "hole_masses_by_direction_mₑ": {"in the ab plane": 26, "along c": 18}, "hole_density_of_states_mass_mₑ": 27, "effective_density_of_valence_states_at_300_K_per_cm3": 3.5e+21, "valence_top_at": "L", "distance_to_the_next_valence_band_of_its_spin_eV": 0.0, "distance_to_the_valence_top_of_the_other_spin_eV": 0.01}, "structure": {"cell": {"a": 5.188, "c": 4.902}, "sites": [["Ca", "1a", 0, 0, 0], ["Ni", "2d", "1/3", "2/3", 0.5], ["F", "6k", 0.3525, 0, 0.2765]], "relaxed_in": "r²SCAN+U (U = 2.4 eV on Ni)", "starting_structure": "a calculated one from the Alexandria database"}, "ground_state": {"method": "r²SCAN+U", "program": "dft", "energy_above_hull_meV_per_atom": 15, "magnetic_order": "ferromagnetic", "kind_of_order_is_decided_in_this_method": false}, "notes_on_the_results": {"notes": ["The conduction band comes within 0.02 eV of its bottom at L too.", "The remaining notes are on the crystal's structure and ground state.", "The magnetic order is undecided, since the lowest states are too close to rank with confidence.", "The gap depends on the order: in r²SCAN+U and on the same k-points, another state, with opposed spins and no net moment, has a gap that is 0.09 eV wider."], "on_the_method": {"known_error": "We have no test on magnets or on bands as narrow as its electrons' and holes', whose masses depend strongly on the functional and the U, and whose real carriers often hop as small polarons."}}, "run_times": {"this_property": ["r²SCAN+U single point with band energies, 4 runs (9 atoms, 392 k-points, spin-polarised): from 8 s (bands at 184 k-points) to 17 s (bands at 320 k-points) on 16 vCPUs (AMD EPYC), summing to 50 s.", "r²SCAN+U single point with band energies (9 atoms, 392 k-points, bands at 2 k-points, spin-polarised): 12 s on 4 vCPUs (AMD EPYC).", "BoltzTraP2, band interpolation and Boltzmann transport (9 atoms, 14 bands, 222 irreducible k-points): 9 s on 4 vCPUs (AMD EPYC).", "Together these used 15 vCPU-minutes."]}}